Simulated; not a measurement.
{"material": "rutile TiO₂ with 2 Al for Ti and 1 O vacancy in 16 formula units, in the lowest arrangement found, as a (110) film strained 50% of the way to the lattice of MoO₂", "wanted": "its permittivity, soft modes and gap, as a capacitor's dielectric", "series": ["rutile TiO₂ with 2 Al for Ti and 1 O vacancy in 16 formula units, in the lowest arrangement found, as a (110) film strained 50% of the way to the lattice of an electrode: the electrode changes", "rutile TiO₂ with 2 Al for Ti and 1 O vacancy in 16 formula units, in the lowest arrangement found, as a (hkl) film strained 50% of the way to the lattice of MoO₂: the film's plane changes", "rutile TiO₂ with 2 Al for Ti and 1 O vacancy in 16 formula units, in the lowest arrangement found, as a (110) film strained towards the lattice of MoO₂: the share of the misfit changes", "rutile TiO₂ with n times 2 Al for Ti and 1 O vacancy, in the lowest arrangement found, as a (110) film strained 50% of the way to the lattice of MoO₂: the share changes"], "method": "Plane-wave PAW DFT in VASP 6.6.1 (a patched build, r10), at 0 K and without spin, in a neutral periodic cell, Ti₁₄Al₂O₃₁. It has a cutoff of 600 eV, mostly the GW potentials, a correction for Pulay stress, and 8 k-points, moved a quarter of a step off Γ. The learned potential PET-MAD relaxed all 44 distinct arrangements of the added and missing atoms, and the film keeps the stress-free cell's. It then searched for distortions from 33 shaken starts, and PBEsol relaxed its lowest minimum. The arrangements had two searches, of which the second and longer favoured symmetric ones, and replaced the first only if PBEsol put it 3 meV per formula unit lower. Each functional relaxed the atoms and the lattice itself, and went on downhill wherever a vibration at Γ was unstable, alone or with a strain, whose stiffness was taken from the learned potential. So only distortions with this cell's period were tried. The film is a bulk cell with no surfaces, which can stretch and shear out of its plane. Its strain is counted from the stress-free cell's lattice in the same functional, with the shear that its dopants' order gives it, and is positive in tension. The electrode gives only its lattice, which is relaxed in that functional without spin, in a cell that lets its Mo atoms pair. The misfit is between the two crystals' lattices, each averaged to its ideal phase's symmetry. Force constants are by central differences: along all 138 directions in PBEsol, and along the soft and polar ones (15 in r²SCAN+rVV10 and 16 in the LDA) in the others, with PBEsol's between the rest. Optical permittivities and Born charges are by perturbation theory, which VASP doesn't have for meta-GGAs. So each permittivity that is labelled r²SCAN+rVV10 has that functional's structure and forces, but PBEsol's optical part and Born charges on that structure. For fields of 1 MV/cm, the atoms are relaxed at fixed strain under the field's forces on their zero-field Born charges, with the symmetry that the field leaves. Gaps are on a finer mesh through Γ. A hybrid's is for the r²SCAN+rVV10 structure, as PBEsol's gap there plus the hybrid's change from it on a coarse mesh. The dielectric-dependent hybrid is PBE0 with its share of exact exchange set to 1 over PBEsol's mean optical permittivity there.", "definitions": "Permittivities are relative and at fixed strain, for one domain with classical ions at 0 K, and have no part from moving walls, hopping defects or carriers. a, b and c are the conventional axes of the ideal rutile structure, as this cell deforms them. Where it shears them, values along a, b and c are along the three perpendicular directions that lie nearest to them. A mean is a third of the trace. A numerical range is for every force constant being 0.1 eV/Å² stiffer or softer, and a permittivity is given as over a value where a direction that carries a dipole is too flat to resolve. The permittivity between two fields is the change in electric displacement over the change in field, each applied to the relaxed cell. An axis's soft mode is the lowest transverse vibration that gives at least a tenth of the ions' permittivity along it, or else the one that gives most. Where several give about a tenth, a slight change in the forces can change which that is. Even with no strain, a film's plane can split equal vibrations, and so their share. A negative frequency is an imaginary one. A polar distortion is one that allows a polarisation which the ions on their ideal sites wouldn't, and may be only a dopant's off-centring. Shifts are from the nearest ideal sites, less the anions' mean shift. Their polarisation has no part from the electrons, and includes that of the atoms that move around a dopant or vacancy, which isn't ferroelectricity. Space groups hold within 0.012 Å, and coordinations are Hoppe's effective ones. A cell's framework is the bonds of the cations on Ti's sites, up to 1.3 times each one's mean length. The cell counts as its phase while it keeps most of the ideal framework's bonds, gains few others, and keeps roughly its shape, so it may be tilted, distorted, or rebuilt around a dopant.", "known_errors": ["Against measurements, where the first method is judged by marks that were set beforehand. In these checks alone, a cell with any polar distortion counts as having a 1/ε of 0, since none of the measured crystals is ferroelectric.", "1/ε of rutile, anatase, SnO₂ and GeO₂ at room temperature, in r²SCAN+rVV10, PBEsol and the LDA: 7 values are off by a mean 27%, 31% and 21%, or with signs −23%, −31% and −19% (mark 20%). That misses.", "1/ε of rutile, titanates and BaZrO₃ under 50 K, in r²SCAN+rVV10, PBEsol and the LDA: 6 values are off by a mean 32%, 49% and 31%, or with signs −27%, −49% and −2.7% (mark 20%). That misses.", "1/ε between undoped oxides or their axes, in r²SCAN+rVV10, PBEsol and the LDA: 20 changes are off by 23%, 24% and 26% of their mean size (mark 50%); the sign is right in 20, 20 and 20 of 20 (mark 80%). That passes. Scored again afterwards, with each polar cell's own permittivity: 20 changes are off by 24%, 26% and 26% of their mean size; the sign is right in 20, 19 and 20 of 20.", "1/ε with doping or alloying, in rutile, perovskites and MgO, where Al in rutile has only a sign, in r²SCAN+rVV10, PBEsol and the LDA: 7 changes are off by 132%, 122% and 136% of their mean size (mark 50%); the sign is right in 8, 5 and 7 of 10 (mark 80%). That misses. Scored again afterwards, with each polar cell's own permittivity: 7 changes are off by 62%, 72% and 63% of their mean size; the sign is right in 8, 6 and 7 of 10.", "Anatase's soft mode under strain, with no measurement on strained rutile, in r²SCAN+rVV10, PBEsol and the LDA: 3 changes are off by 113%, 121% and 62% of their mean size (mark 50%); the sign is right in 3, 3 and 3 of 3 (mark 100%). That misses.", "SrTiO₃'s permittivity between ±1 MV/cm at room temperature, from a fit that is probably extrapolated, and which of two directions in rutile a field lowers more, in r²SCAN+rVV10, PBEsol and the LDA: 1 value is off by 39%, 54% and 17%, or with signs 39%, 54% and 17% (mark 30%); the sign is right in 1, 1 and 1 of 1 (mark 100%). That misses.", "Undoped oxides' soft modes at room temperature, in r²SCAN+rVV10, PBEsol and the LDA: 11 values are off by a mean 17%, 27% and 15%, or with signs −14%, −27% and −9% (mark 15%). That misses.", "Lattice constants from rutile to RuO₂, IrO₂ and SnO₂, in r²SCAN+rVV10, PBEsol and the LDA: 6 changes are off by 10%, 17% and 16% of their mean size (mark 20%); the sign is right in 6, 6 and 6 of 6 (mark 100%). That passes.", "Undoped oxides' lattice constants at room temperature, in r²SCAN+rVV10, PBEsol and the LDA: 12 values are off by a mean 0.2%, 0.3% and 1.2%, or with signs −0.2%, −0.3% and −1.2% (mark 0.5%). That passes.", "Undoped oxides' optical permittivity, which for the first method is PBEsol's on its structure, in r²SCAN+rVV10, PBEsol and the LDA: 7 values are off by a mean 15%, 16% and 15%, or with signs 15%, 16% and 15% (mark 10%). That misses.", "Undoped oxides' gaps, mostly optical ones, in HSE06, the dielectric-dependent hybrid, r²SCAN+rVV10, PBEsol and the LDA: 18 values are off by a mean 8%, 6%, 29%, 42% and 40%, or with signs −2.6%, 3.0%, −29%, −42% and −40% (mark 10%); 11 changes are off by 38%, 20%, 38%, 48% and 43% of their mean size (mark 50%); the sign is right in 10, 11, 10, 9 and 10 of 11 (mark 80%). That passes.", "Undoped rutile TiO₂ is much too soft here. Its permittivity in r²SCAN+rVV10 is about 270 along a and 440 along c, against a measured 90 and 167 at room temperature, and 115 and 251 at 4 K (Samara and Peercy). So it probably turns polar too readily with strain or dopants. In PBEsol even the stress-free crystal distorts, by its vibration at (½, ½, ¼), which the real one doesn't.", "A ferroelectric cell's permittivity is that of one frozen domain. So a dopant or strain that makes it more polar can lower it here, and yet raise it at room temperature, by bringing the Curie point nearer. No such permittivity has a check against measurements.", "A finer k-mesh moved a soft mode's force constant by up to 0.1 eV/Å² in rutile, anatase and SrTiO₃, which is about 3% of a permittivity of 100, and 30% of one of 1,000. Equivalent axes can differ by as much. Four cases were repeated whole on finer meshes, which moved their gaps by under 1%.", "In the first 63 repeats in Quantum ESPRESSO, with other potentials, PBEsol's 1/ε differed by a median 3%. Soft crystals differed more: KTaO₃'s permittivity was about 330 here and 2,500 there, and BaO's 109 and 75.", "A doped cell is one arrangement, and not an average over them. So the arrangement, and the cell's shape, can decide the sign of a change, and of a trend with the share.", "The learned potential slightly favours polar forms. Of the first 135 cells that were searched again from another seed, two ended lower, by 1 and 4 meV per formula unit. "], "doubts": ["Some of these results are doubtful; see the notes after them."], "static_permittivity_along_a_b_c": {"r²SCAN+rVV10": [103, 103, 178], "PBEsol": [135, 135, 164], "LDA": [94.3, 94.3, 209]}, "principal_static_permittivities": {"r²SCAN+rVV10": [178], "PBEsol": [73.2, 164, 196], "LDA": [53.8, 135, 209]}, "optical_permittivity_along_a_b_c": {"PBEsol on the r²SCAN+rVV10 structure": [6.03, 6.03, 7.58], "PBEsol": [5.98, 5.98, 7.49], "LDA": [6.1, 6.1, 7.65]}, "normal to the film": {"static_permittivity's_numerical_range": {"r²SCAN+rVV10": [58.6, 62.2], "PBEsol": [70.5, 76.4], "LDA": [52.6, 55.3]}, "permittivity_between_fields_of_±1_MV_per_cm": {"r²SCAN+rVV10": 59.0, "PBEsol": 69.2, "LDA": 52.7}, "polarisation_gained_in_each_field_uC_per_cm2": {"r²SCAN+rVV10": [5.11, 5.15], "PBEsol": [6.05, 6.03], "LDA": [4.56, 4.59]}, "energy_stored_in_each_field_J_per_cm3": {"r²SCAN+rVV10": [2.5, 2.53], "PBEsol": [2.93, 2.91], "LDA": [2.24, 2.26]}}, "soft_mode_along_a_b_c_per_cm": {"r²SCAN+rVV10": [69, 69, 79], "PBEsol": [59, 59, 92], "LDA": [70, 70, 74]}, "its_share_of_the_ions'_permittivity": {"r²SCAN+rVV10": [0.31, 0.31, 0.41], "PBEsol": [0.48, 0.48, 0.32], "LDA": [0.34, 0.34, 0.51]}, "the_cell's_lowest_and_highest_optical_vibration_per_cm": {"PBEsol": [59, 885]}, "gap_eV": {"r²SCAN+rVV10": 2.34, "PBEsol": 2.0, "LDA": 1.94, "HSE06": 3.51, "dielectric-dependent hybrid": 3.35}, "dielectric-dependent_hybrid's_share_of_exact_exchange": 0.153, "space_group": {"r²SCAN+rVV10": "Cm, with a polar distortion", "PBEsol": "Cm, with a polar distortion", "LDA": "Cm, with a polar distortion"}, "a_b_c_A": {"r²SCAN+rVV10": [4.658, 4.658, 2.861], "PBEsol": [4.667, 4.667, 2.853], "LDA": [4.625, 4.625, 2.835]}, "angles_deg": {"r²SCAN+rVV10": [90.0, 90.0, 90.1], "PBEsol": [90.0, 90.0, 90.0], "LDA": [90.0, 90.0, 90.2]}, "volume_per_formula_unit_A3": {"r²SCAN+rVV10": 31.04, "PBEsol": 31.07, "LDA": 30.32}, "mean_polar_shift_of_Ti_along_a_b_c_A": {"r²SCAN+rVV10": [0.036, 0.036, 0.019], "PBEsol": [0.036, 0.036, 0.029], "LDA": [0.034, 0.034, 0.017]}, "as_a_film": {"normal_along_a_b_c": [0.71, 0.71, 0.0], "electrode's_a_c_A": {"r²SCAN+rVV10": [4.848, 2.781], "PBEsol": [4.846, 2.773], "LDA": [4.814, 2.758]}, "strain_of_a_c_that_sets_the_plane_percent": {"r²SCAN+rVV10": [3.06, -2.72], "PBEsol": [2.9, -2.72], "LDA": [3.07, -2.65]}, "mean_stress_in_the_plane_GPa": {"r²SCAN+rVV10": 0.1, "PBEsol": -0.3, "LDA": 0.5}, "energy_over_the_stress-free_cell_meV_per_formula_unit": {"r²SCAN+rVV10": 46.9, "PBEsol": 41.0, "LDA": 45.0}}, "what_explains_them_in_r²SCAN+rVV10": {"by_element": {"Al": {"mean_bond_A": 1.897, "shortest_bond_A": 1.834, "coordination": 5.8, "largest_shift_A": 0.08, "mean_PBEsol_born_charge_along_a_b_c_e": [3.88, 3.88, 3.5]}, "Ti": {"mean_bond_A": 1.932, "shortest_bond_A": 1.737, "coordination": 5.5, "largest_shift_A": 0.38, "mean_PBEsol_born_charge_along_a_b_c_e": [5.3, 5.3, 7.09]}, "O": {"largest_shift_A": 0.17, "mean_PBEsol_born_charge_along_a_b_c_e": [-2.64, -2.64, -3.43]}}, "framework's_bonds": {"ideal": 93, "lost": 0, "new": 0}, "cations_on_the_sites_beside_each_anion_vacancy": ["Ti Ti Ti"], "valence_edge": {"over_the_mean_potential_at_the_oxygen_cores_eV": 122.65, "elements'_shares": {"O": 0.96}}, "conduction_edge": {"over_the_mean_potential_at_the_oxygen_cores_eV": 124.99, "elements'_shares": {"Ti": 0.95, "O": 0.05}}}, "changes": {"from": "rutile TiO₂ with 2 Al for Ti and 1 O vacancy in 16 formula units, in the lowest arrangement found, as a (110) film at 0% biaxial strain", "1000 over the static permittivity normal to the film": {"r²SCAN+rVV10": 8.8, "PBEsol": 7.3, "LDA": 8.8, "methods_agree_on_the_sign": "yes"}, "1000 over the mean static permittivity": {"r²SCAN+rVV10": 5.1, "PBEsol": 1.1, "LDA": 2.5, "methods_agree_on_the_sign": "yes"}, "the permittivity between fields of ±1 MV/cm normal to the film": {"r²SCAN+rVV10": -43.0, "PBEsol": -56.8, "LDA": -35.4, "methods_agree_on_the_sign": "yes"}, "the gap, in eV": {"r²SCAN+rVV10": 0.03, "PBEsol": -0.01, "LDA": 0.01, "HSE06": 0.0, "dielectric-dependent hybrid": 0.05, "methods_agree_on_the_sign": "too close to tell"}}, "r²SCAN+rVV10_structure": {"cell_A": [[4.653, 4.653, 5.721], [4.653, 4.653, -5.722], [-4.663, 4.663, -5.722]], "fractional_positions": {"Al": "0.1223 0.3653 0.0000; 0.3643 0.1232 0.0000", "Ti": "0.0095 0.0101 0.0000; 0.1202 0.8770 0.4927; 0.0065 0.4893 0.5082; 0.3699 0.6272 0.4927; 0.2526 0.2436 0.4999; 0.6275 0.3697 0.5073; 0.4983 0.9975 0.4918; 0.8772 0.1199 0.5073; 0.2715 0.7604 0.0000; 0.6284 0.9144 0.0000; 0.4697 0.4704 0.0000; 0.9131 0.6294 0.0000; 0.7596 0.2721 0.0000; 0.7528 0.7434 0.5001", "O": "0.0958 0.0961 0.5001; 0.2205 0.2745 0.6980; 0.4726 0.0225 0.7019; 0.0210 0.4746 0.2988; 0.1139 0.5879 0.0000; 0.2735 0.2214 0.3030; 0.1493 0.1503 0.0000; 0.3348 0.3359 0.0000; 0.5869 0.1152 0.0000; 0.0276 0.9684 0.8061; 0.2879 0.7210 0.8077; 0.1511 0.6504 0.5012; 0.3433 0.8484 0.4952; 0.5280 0.4810 0.8076; 0.2215 0.7746 0.1939; 0.4005 0.4009 0.5000; 0.5956 0.5962 0.4999; 0.7739 0.2223 0.8061; 0.4803 0.5287 0.1923; 0.6500 0.1516 0.4988; 0.8481 0.3437 0.5048; 0.7204 0.2886 0.1924; 0.9677 0.0284 0.1939; 0.7222 0.7733 0.7012; 0.9705 0.5244 0.6970; 0.5225 0.9725 0.3020; 0.4048 0.9091 0.0000; 0.7707 0.7244 0.2981; 0.8403 0.8415 0.0000; 0.9082 0.4059 0.0000; 0.9005 0.9009 0.5000"}}, "notes_on_the_results": {"doubts": ["The dopants have one of several orientations to the film, the same at every strain. In the stress-free cell, PBEsol's permittivity is 160 normal to this plane, and 71.0 to 160 over the planes that are equivalent without dopants or distortions.", "In r²SCAN+rVV10, PBEsol and the LDA the cell is polar, so its permittivity may be a frozen ferroelectric's, and far from that at room temperature."]}, "run_times": ["a search with the learned potential PET-MAD, 3 runs (12 to 47 atoms): 35 to 302 s each on 16 vCPUs (AMD EPYC).", "a search with the learned potential PET-MAD (47 atoms): 489 s on 32 vCPUs (AMD EPYC).", "PBEsol relaxation in VASP, 7 runs (47 atoms): 439 to 1,021 s each on 32 vCPUs (AMD EPYC, Intel Xeon).", "PBEsol forces on displaced atoms in VASP, 26 runs (47 atoms): 895 to 2,629 s each on 32 vCPUs (AMD EPYC, Intel Xeon).", "PBEsol relaxation in VASP (12 atoms): 153 s on 16 vCPUs (AMD EPYC).", "r²SCAN+rVV10 relaxation in VASP, 4 runs (47 atoms): 1,255 to 1,825 s each on 32 vCPUs (AMD EPYC, Intel Xeon).", "PBEsol permittivity and Born charges by perturbation theory in VASP, 3 runs (47 atoms): 2,234 to 4,740 s each on 32 vCPUs (AMD EPYC).", "r²SCAN+rVV10 forces on displaced atoms in VASP, 13 runs (47 atoms): 821 to 1,734 s each on 32 vCPUs (AMD EPYC, Intel Xeon).", "r²SCAN+rVV10 relaxation in VASP (12 atoms): 631 s on 16 vCPUs (AMD EPYC).", "r²SCAN+rVV10 relaxation under constant forces in VASP, 2 runs (47 atoms): 1,662 to 2,289 s each on 32 vCPUs (AMD EPYC).", "r²SCAN+rVV10 levels on a fine mesh in VASP (47 atoms): 1,030 s on 32 vCPUs (AMD EPYC).", "PBEsol relaxation under constant forces in VASP, 2 runs (47 atoms): 500 to 564 s each on 32 vCPUs (AMD EPYC).", "PBEsol levels on a fine mesh in VASP, 3 runs (47 atoms): 510 to 916 s each on 32 vCPUs (AMD EPYC).", "LDA relaxation in VASP, 2 runs (47 atoms): 610 to 993 s each on 32 vCPUs (AMD EPYC).", "LDA forces on displaced atoms in VASP, 6 runs (47 atoms): 435 to 1,569 s each on 32 vCPUs (AMD EPYC).", "LDA relaxation in VASP (12 atoms): 377 s on 16 vCPUs (AMD EPYC).", "LDA permittivity and Born charges by perturbation theory in VASP (47 atoms): 2,973 s on 32 vCPUs (AMD EPYC).", "LDA relaxation under constant forces in VASP, 2 runs (47 atoms): 434 to 453 s each on 32 vCPUs (AMD EPYC).", "LDA levels on a fine mesh in VASP (47 atoms): 878 s on 32 vCPUs (AMD EPYC).", "HSE06 single point in VASP, 2 runs (47 atoms): 1,375 to 1,633 s each on 32 vCPUs (AMD EPYC).", "dielectric-dependent hybrid single point in VASP (47 atoms): 1,197 s on 32 vCPUs (AMD EPYC)."]}